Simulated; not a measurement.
{"formula": "Co2MnSn", "space_group": "Fm-3m", "property": "the formation energy and the cohesive energy", "method": {"name": "the RPA on formation and cohesion, starting from the crystal as relaxed in r²SCAN", "program": "VASP 6.6.1", "as_run": ["VASP calculated the energy by the RPA, with exact exchange, on r²SCAN's orbitals, for the structure that r²SCAN relaxed, and moved no atom."], "in_general": "Exact exchange plus correlation in the random-phase approximation (RPA), on r²SCAN's orbitals, for the relaxed crystal, its elements and most free atoms, without vibrations. It takes metals and magnets. In our tests it missed 41 measured formation enthalpies by 0.05 eV per atom on average, and r²SCAN by 0.07. Twelve light insulators' cohesive energies were 0.1 to 0.4 eV per atom below the measurements in Goldzak et al. (2022). VASP gives the exchange and correlation energies. In a second check, our DFT code repeats them for the crystal and most elements, but no free atom. Our own scripts combine and extrapolate runs with several cutoffs, k-meshes, boxes and frozen cores.", "caveats": ["In our two tests on magnetic alloys the RPA was no surer than r²SCAN: both came within 0.02 eV per atom of CoPt's measured formation enthalpy, and bound FePt about 0.1 too strongly.", "The error is judged from the changes with the k-mesh and from tests against a second program. The cohesive energy's error also has an allowance for the free atoms, which is largest, and partly a guess, for an open d shell. Both errors leave out the RPA's own error."]}, "notes": ["VASP calculated the energy by the RPA, with exact exchange, on r²SCAN's orbitals, for the structure that r²SCAN relaxed, and moved no atom.", "In our two tests on magnetic alloys the RPA was no surer than r²SCAN: both came within 0.02 eV per atom of CoPt's measured formation enthalpy, and bound FePt about 0.1 too strongly.", "The energy of Co₂MnSn is raised by an estimated 0.02 eV per atom, in step with its pure elements' when their magnetism is taken from PBEsol's orbitals, which give truer moments.", "Each code has its own such shift, which cancels in a formation energy as far as the atoms keep their elements' moments.", "The exact exchange has a correction for the frozen outer core of Sn, from separate runs with and without those shells in the valence.", "The error is judged from the changes with the k-mesh and from tests against a second program. The cohesive energy's error also has an allowance for the free atoms, which is largest, and partly a guess, for an open d shell. Both errors leave out the RPA's own error. The calculations went as far as 125 k-points for Co₂MnSn, with reduced cutoffs on the finest mesh."], "structure": {"cell": {"a": 5.951}, "sites": [["Co", "8c", 0.25, 0.25, 0.25], ["Mn", "4a", 0, 0, 0], ["Sn", "4b", 0.5, 0.5, 0.5]], "relaxed_in": "r²SCAN", "starting_structure": "a measured one from the Crystallography Open Database"}, "values": {"formation_energy_by_the_RPA_in_eV_per_atom": null, "cohesive_energy_by_the_RPA_in_eV_per_atom": null}, "notes_on_the_results": {"notes": ["Formation energy by the RPA: −0.16 ± 0.06 eV per atom, from ferromagnetic hcp Co (space group P6_3/mmc), α-Mn (space group I-43m) and white Sn (space group I4_1/amd), whose energies were found beforehand. r²SCAN makes the moments of metallic Co too large, so the magnetic part of its energy is the RPA's on PBEsol's orbitals, which in VASP raises the metal's energy by 0.09 eV for each Co atom. That form of Mn is over our size limit for this set-up of the RPA, so its energy is taken as that of antiferromagnetic γ-Mn (space group I4/mmm), less the 64 meV per atom by which PBE puts that above it. r²SCAN makes the moments of metallic Mn too large, so the magnetic part of its energy is the RPA's on PBEsol's orbitals, which in VASP lowers the metal's energy by 0.03 eV for each Mn atom. Solid Co and Sn are as r²SCAN+rVV10 relaxed them, and Mn as PBE did.", "This result is too unsure to count as a result, since Co₂MnSn's electrons didn't settle in the same state in all of its runs.", "r²SCAN itself gives a formation energy of −0.132 eV per atom, from ferromagnetic fcc Co (space group Fm-3m, lower in r²SCAN than its usual form), antiferromagnetic δ-Mn (space group Im-3m, lower in r²SCAN than its usual form) and grey Sn (space group Fd-3m). From the RPA's forms of the elements it would give about −0.21.", "Cohesive energy by the RPA: 3.71 ± 0.31 eV per atom, from free atoms, without zero-point motion. For comparison, it gives 4.2 ± 0.6 for ferromagnetic hcp Co, 2.46 for α-Mn and 3.28 for white Sn, in eV per atom.", "r²SCAN itself gives a cohesive energy of 4.12 eV per atom. All of these leave out spin–orbit coupling, which lowers a free atom of Sn, whose shell is open. That alone would make a measured cohesive energy lower, by up to about 0.12 eV per atom.", "Co₂MnSn was run with spin, in the magnetic order that it was relaxed in, and r²SCAN's orbitals give it up to 3.4 μB on an atom."]}, "run_times": {"this_calculation": ["Choice of k-meshes: 2 s on 4 vCPUs (AMD EPYC).", "VASP, r²SCAN ground state, 2 runs (4 atoms, spin-polarised): 24 s (3×3×3 k-mesh) and 4.5 min (18×18×18 k-mesh) on 16 vCPUs (Intel Xeon).", "VASP, RPA@r²SCAN total energy with its ground state (4 atoms, 3×3×3 k-mesh, 460 eV cutoff, all bands, 307 eV response cutoff, spin-polarised): 8.9 min on 32 vCPUs (Intel Xeon).", "VASP, EXX@r²SCAN energy with its ground state, 2 runs (4 atoms, 3×3×3 k-mesh, spin-polarised): 40 to 58 s each on 16 vCPUs (AMD EPYC).", "VASP, RPA@r²SCAN total energy at reduced cutoffs with its ground state, 2 runs (4 atoms, 380 eV cutoff, bands to 220 eV, 150 eV response cutoff, spin-polarised): 2.6 min (3×3×3 k-mesh) and 6.7 min (4×4×4 k-mesh) on 16 vCPUs.", "VASP, RPA@r²SCAN total energy at reduced cutoffs with its ground state (4 atoms, 5×5×5 k-mesh, 380 eV cutoff, bands to 220 eV, 150 eV response cutoff, spin-polarised): 6.6 min on 32 vCPUs (AMD EPYC).", "Together these used 12 vCPU-hours."]}}